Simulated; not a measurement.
{"formula": "TaFeRuGa", "space_group": "F-43m", "property": "spin–orbit splittings at the band edges", "method": {"name": "r²SCAN with spin–orbit coupling", "program": "dft", "known_error": "In our tests on 11 semiconductors with no atom heavier than tellurium, r²SCAN's split-off energies were typically 5% under the measured ones (in Carrier and Wei, arXiv:cond-mat/0403409), while its gaps are usually too narrow, and its spin splittings have had only one test against measurement (Sakano et al., arXiv:1205.3005)."}, "notes": ["The bands, and so the gap, were made self-consistent with spin–orbit coupling, with no atom moved.", "Coordinates of k are in the reciprocal axes of the conventional cell.", "The remaining notes are on the crystal's structure and ground state.", "r²SCAN puts the magnetic metals Cr, Fe and Co too low in energy beside many of their compounds, so one that has been made can seem unstable, most of all where that element is among its competing phases.", "In an intermetallic compound, boride, carbide or silicide of a transition metal, the gap in r²SCAN can be too wide as well as too narrow."], "structure": {"cell": {"a": 6.025}, "sites": [["Ta", "4a", 0, 0, 0], ["Fe", "4c", 0.25, 0.25, 0.25], ["Ru", "4d", 0.75, 0.75, 0.75], ["Ga", "4b", 0.5, 0.5, 0.5]], "relaxed_in": "r²SCAN", "starting_structure": "a calculated one from the Open Quantum Materials Database"}, "values": {"r²SCAN_gap_without_the_coupling_eV": 0.28, "r²SCAN_gap_with_the_coupling_eV": 0.23, "valence_top_at": "Γ", "conduction_bottom_at": "near k = (0.89, 0, 0)", "valence_split_off_energy_eV": 0.068, "valence_spin_splitting_meV": 0, "valence_spin_splitting_coefficient_α_eV_Å": "under 0.05", "conduction_spin_splitting_meV": 0}, "ground_state": {"method": "r²SCAN", "program": "dft", "energy_above_hull_meV_per_atom": 66, "magnetic_order": "none"}, "notes_on_the_results": {"notes": ["Without the coupling, the valence edge at Γ is a threefold level. With it, the edge there is twofold, counting spins, and a fourfold level lies 68 meV lower, which is the split-off energy. The coupling has the reverse of its sign in p orbitals, so papers often give this energy a minus sign.", "Without the coupling, the conduction edge isn't a threefold level that lies clear of the other bands, so it gets no split-off energy.", "Spins at the valence edge: the band's two branches lie within 1 meV of each other. Near Γ they have no splitting that is linear in k, or one with a coefficient under 0.05 eV Å.", "Spins at the conduction edge: the band's two branches lie within 1 meV of each other. The edge lies 0.116 Å⁻¹ from X, where time reversal makes them meet, and 1.1 meV lower than the band there. That is more than the splitting, so the edge has been moved by something else, and no linear coefficient describes it."]}, "run_times": {"this_property": ["r²SCAN+SOC single point with band energies (4 atoms, 7×7×7 k-mesh, with a search for the band edges over many further k-points): 18 s on 4 vCPUs (AMD EPYC)."]}}